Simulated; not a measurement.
{"formula": "WRh2Ir", "space_group": "Cmcm", "property": "relaxed structure and formation energy", "method": {"name": "r²SCAN", "program": "dft", "known_error": "On alloys and other crystals with few anions or none in our tests, it missed measured formation enthalpies by 0.05 eV per atom and volumes by 1.5% on average. Its competing phases and elements may have used any of our builds. Put on one zero, their energies agreed within 0.13 meV per atom in nine of ten, but about one magnetic run in fifty ended in another state."}, "notes": ["A learned potential took the relaxation's first steps, and DFT finished it. No distortion of lower symmetry was looked for, except any that an order of spins or orbitals brings, so the crystal may be unstable against one.", "The values with spin–orbit coupling rest on a further run, with no atom moved. All the others leave it out.", "The hull is built from a list of measured and predicted phases of these elements, in the same method. Most of those were relaxed by a learned potential and then loosely by DFT, which in a few left the potential's cell as it was.", "In our tests the cohesive energies of 22 transition metals missed by 0.4 eV per atom on average, and a compound carries its elements' errors in proportion.", "The states at the Fermi level are averaged over about 0.1 eV.", "The formation energy is relative to bcc W, fcc Rh and fcc Ir."], "structure": {"cell": {"a": 5.467, "b": 9.51, "c": 4.362}, "sites": [["W", "4c", 0, 0.1685, 0.25], ["Rh", "8g", 0.2493, 0.9182, 0.25], ["Ir", "4c", 0, 0.6669, 0.25]], "relaxed_in": "r²SCAN", "before_relaxation": {"source": "a calculated one from the Open Quantum Materials Database", "space_group": "Cmcm", "cell": {"a": 5.507, "b": 9.574, "c": 4.394}, "sites": [["W", "4c", 0, 0.1682, 0.25], ["Rh", "8g", 0.2492, 0.9179, 0.25], ["Ir", "4c", 0, 0.6672, 0.25]]}}, "values": {"formation_energy_eV_per_atom": -0.317, "energy_above_hull_meV_per_atom": 3, "cohesive_energy_eV_per_atom": 6.81, "band_gap_eV": 0.0, "states_at_fermi_level_per_eV_per_atom": 0.68, "unenhanced_sommerfeld_coefficient_mJ_per_K2_per_mol_of_atoms": 1.61, "density_g_per_cm3": 17.04, "volume_Å3_per_atom": 14.17, "magnetic_order": "none", "formation_energy_with_spin_orbit_eV_per_atom": -0.312, "band_gap_with_spin_orbit_eV": 0.0, "states_at_fermi_level_with_spin_orbit_per_eV_per_atom": 0.69, "dimensions_of_bonding": 3, "is_polar": false, "nearest_neighbours_Å": {"Rh–Rh": 2.68, "W–Ir": 2.68}, "neighbours": {"W": "4 Ir (2 at 2.68 and 2 at 2.73 Å) and 8 Rh (4 at 2.70 and 4 at 2.74 Å) [anticuboctahedron]", "Rh": "4 Rh (2 at 2.68, 1 at 2.73 and 1 at 2.74 Å), 4 Ir (2 at 2.70, 1 at 2.73 and 1 at 2.75 Å) and 4 W (2 at 2.70 and 2 at 2.74 Å) [anticuboctahedron]", "Ir": "4 W (2 at 2.68 and 2 at 2.73 Å) and 8 Rh (4 at 2.70, 2 at 2.73 and 2 at 2.75 Å) [anticuboctahedron]"}, "shortest_distances_of_other_pairs_Å": {"W–W": 3.83, "Ir–Ir": 3.84}, "lowest_mixture_of_other_formulas": [{"formula": "W2Rh3Ir3", "space_group": "Amm2", "share_of_atoms": 0.5, "formation_energy_eV_per_atom": -0.338, "structure_is_from": "OQMD"}, {"formula": "W2Rh5Ir", "space_group": "Amm2", "share_of_atoms": 0.5, "formation_energy_eV_per_atom": -0.3, "structure_is_from": "OQMD"}], "energy_above_that_mixture_meV_per_atom": 3}, "notes_on_the_results": {"notes": ["Another structure of this formula, one from OQMD in space group Ama2, lies 4 meV per atom below the crystal, which counts as a tie, and has nearly the same volume.", "No lower state came from starting with parallel or opposed spins."]}, "run_times": {"relaxation_and_ground_state": ["The learned potential PET-MAD, first guess at the structure, which DFT may not use (8 atoms): 12 s on 4 vCPUs (AMD EPYC).", "r²SCAN single point, 9 runs (8 atoms): from 14 s (96 k-points, spin-polarised) to 56 s (300 k-points, spin-polarised, light settings) on 4 vCPUs (Intel Xeon), summing to 4.9 min.", "r²SCAN single point, 2 runs (16 atoms, 150 k-points, spin-polarised, light settings): 12 to 13 s each on 16 vCPUs (Intel Xeon).", "r²SCAN relaxation, 2 runs (8 atoms): 12 s (864 k-points, 4 steps) and 13 s (336 k-points, 5 steps) on 16 vCPUs (Intel Xeon).", "r²SCAN single point with band energies (8 atoms, 441 k-points, bands at 317 k-points): 10 s on 16 vCPUs (AMD EPYC).", "r²SCAN single point with density of states (8 atoms, 189 k-points, 1,512-point k-mesh for the density of states): 34 s on 4 vCPUs (Intel Xeon).", "r²SCAN+SOC single point with density of states (8 atoms, 189 k-points, 1,512-point k-mesh for the density of states): 20 s on 16 vCPUs (AMD EPYC).", "Together these used 44 vCPU-minutes."]}}